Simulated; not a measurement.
{"formula": "Sr3PdIrO6", "space_group": "C2/c", "property": "relaxed structure and formation energy", "method": {"name": "r²SCAN", "program": "Our DFT code, and our DFT code for spin–orbit coupling, in r²SCAN's locally collinear form", "known_error": "On oxides and halides in our tests, it missed measured formation enthalpies by 0.07 eV per atom and volumes by 1% on average. Its competing phases and elements may have used any of our builds. Put on one zero, their energies agreed within 0.13 meV per atom in nine of ten, but about one magnetic run in fifty ended in another state."}, "notes": ["A learned potential took the relaxation's first steps, and DFT finished it. No distortion of lower symmetry was looked for, except any that an order of spins or orbitals brings, so the crystal may be unstable against one.", "The values with spin–orbit coupling rest on a further run, with no atom moved and the spins started along c. All the others leave it out. In our tests on six compounds, our DFT code and VASP differed by 0.01 eV per atom on average in the coupling's effect on the formation energy.", "The hull is built from a list of measured and predicted phases of these elements, in the same method. Most of those were relaxed by a learned potential and then loosely by DFT, which in a few left the potential's cell as it was.", "In our tests the cohesive energies of 22 transition metals missed by 0.4 eV per atom on average, and a compound carries its elements' errors in proportion.", "A label such as Sr1 counts that element's sites, in the structure's order.", "The formation energy is relative to fcc Sr (ferromagnetic in r²SCAN, unlike the real metal; the moments lower that metal by about 8 meV per Sr atom), fcc Pd (ferromagnetic in r²SCAN, unlike the real metal; the moments lower that metal by about 10 meV per Pd atom), fcc Ir and O₂ molecules.", "Our list of phases has no other structure of this formula, so none was compared.", "The magnetic orders were compared without spin–orbit coupling, which is strong on Ir, and can change which is lowest.", "r²SCAN can choose the wrong magnetic order, or give one to a crystal that really has none."], "caution": "Some of these results are doubtful; see the notes after them.", "structure": {"cell": {"a": 9.442, "b": 9.793, "c": 6.757, "beta": 90.35}, "sites": [["Sr", "4e", 0, 0.5978, 0.25], ["Sr", "8f", 0.1843, 0.0763, 0.6249], ["Pd", "4e", 0, 0.1804, 0.25], ["Ir", "4c", 0.25, 0.25, 0], ["O", "8f", 0.0564, 0.1652, 0.9584], ["O", "8f", 0.153, 0.4269, 0.0658], ["O", "8f", 0.2163, 0.1801, 0.2812]], "relaxed_in": "r²SCAN", "before_relaxation": {"source": "a guess, made by putting other elements into another crystal's structure, and relaxing or resizing it with learned potentials", "space_group": "C2/c", "cell": {"a": 9.491, "b": 9.731, "c": 6.746, "beta": 90.47}, "sites": [["Sr", "4e", 0, 0.5965, 0.25], ["Sr", "8f", 0.1832, 0.0758, 0.6239], ["Pd", "4e", 0, 0.1836, 0.25], ["Ir", "4c", 0.25, 0.25, 0], ["O", "8f", 0.0559, 0.1686, 0.9587], ["O", "8f", 0.1532, 0.4282, 0.0648], ["O", "8f", 0.2152, 0.183, 0.2808]]}}, "values": {"formation_energy_eV_per_atom": -2.089, "energy_above_hull_meV_per_atom": 7, "cohesive_energy_eV_per_atom": 5.15, "band_gap_eV": 0.32, "gap_is_direct": true, "least_direct_gap_eV": 0.32, "density_g_per_cm3": 6.99, "volume_Å3_per_atom": 14.2, "magnetic_order": "antiferromagnetic", "kind_of_order_is_decided_in_this_method": true, "net_moment_μB_per_formula_unit": 0.0, "formation_energy_with_spin_orbit_eV_per_atom": -2.102, "band_gap_with_spin_orbit_eV": 0.32, "dimensions_of_bonding": 3, "is_polar": false, "nearest_neighbours_Å": {"Ir–O": 2.01, "Pd–O": 2.05, "Sr–O": 2.49}, "neighbours": {"Sr1": "8 O at 2.54 to 2.81 Å", "Sr2": "8 O at 2.49 to 2.88 Å", "Pd": "4 O at 2.05 Å [PdO₄ square, angles 80 to 100°]", "Ir": "6 O (2 at 2.01, 2 at 2.03 and 2 at 2.05 Å) [IrO₆ octahedron, angles 81 to 99°]", "O1 and O3": "1 Ir at 2.03 to 2.05 Å, 1 Pd at 2.05 Å (Ir–O–Pd 94°) and 4 Sr at 2.49 to 2.88 Å", "O2": "1 Ir at 2.01 Å and 4 Sr at 2.49 to 2.59 Å"}, "shortest_distances_of_other_pairs_Å": {"Pd–Ir": 2.99, "Sr–Ir": 3.11, "Sr–Pd": 3.18, "Sr–Sr": 3.53}, "lowest_mixture_of_other_formulas": [{"formula": "Sr3IrO6", "space_group": "P1", "share_of_atoms": 0.909, "formation_energy_eV_per_atom": -2.306, "structure_is_by_analogy": true}, {"formula": "Pd", "share_of_atoms": 0.091}], "energy_above_that_mixture_meV_per_atom": 7}, "notes_on_the_results": {"notes": ["Through its 8 O, Sr1 shares faces with 4 Sr and 2 Ir, edges with 4 Sr, and corners with 4 Sr, 4 Pd and 2 Ir. Through its 8 O, Sr2 shares faces with 4 Sr and 2 Ir, edges with 4 Sr and 2 Pd, and corners with 4 Sr, 2 Pd and 2 Ir. Through its 4 O, Pd shares edges with 4 Sr and 2 Ir, and corners with 8 Sr. Through its 6 O, Ir shares faces with 6 Sr, edges with 2 Pd, and corners with 6 Sr.", "The relaxed crystal is itself among the listed phases, one built by analogy with a form of Sr₃CuIrO₆.", "The band gap is direct, at the zone-boundary point k = (0, 1, 0). Here k is in the reciprocal axes of the conventional cell.", "Spin–orbit coupling changes the gap by at most a third, and on average narrows the direct gaps by under a third of the least one, so the bands are taken not to be inverted by it.", "Without a U, the gap in r²SCAN of a compound with moments on an open d shell can be several times too narrow.", "Spin–orbit coupling takes its largest spin moment from 0.46 to 0.25 μB.", "The two runs' gaps are 0.32 eV with the coupling and 0.33 eV without it. The gap with the coupling is given as it stands, so its difference from the ground state's own gap includes the change of PAW data. With the coupling, single spins ended up to 30° from their starting order and axis, so its changes include that.", "With spin–orbit coupling, Ir's spin density can point many ways within each atom, and r²SCAN has no unique form for that. The run with it takes the locally collinear form, which follows the spin's direction at each point. The gap and Ir's spin can depend strongly on that choice, and on the code. The projected form, which is our DFT code's default and takes only the spin along one axis, tends to give narrower gaps, and the multicollinear form wider ones. None is known to be the most accurate. We haven't tested this form's energies or densities of states against another code."]}, "run_times": {"relaxation_and_ground_state": ["The learned potential PET-MAD, first guess at the structure, which DFT may not use (22 atoms): 9 s on 4 vCPUs (AMD EPYC).", "Our DFT code, r²SCAN single point (22 atoms, 32 k-points, spin-polarised): 23 s on 4 vCPUs (AMD EPYC).", "Our DFT code, r²SCAN single point, 17 runs: from 10 s (22 atoms, 96 k-points, light settings) to 61 s (44 atoms, 48 k-points, spin-polarised, light settings) on 16 vCPUs (AMD EPYC), summing to 9.6 min.", "Our DFT code, r²SCAN relaxation (22 atoms, 128 k-points, spin-polarised, 6 steps): 45 s on 16 vCPUs (AMD EPYC).", "Our DFT code, r²SCAN single point with band energies, 2 runs (22 atoms, 128 k-points, spin-polarised): 32 s (bands at 7 k-points) and 67 s (bands at 214 k-points) on 16 vCPUs (AMD EPYC).", "Our DFT code, r²SCAN single point with band energies (22 atoms, 36 k-points, bands at 13 k-points, spin-polarised): 30 s on 16 vCPUs (Intel Xeon).", "Our DFT code, r²SCAN+SOC single point with band energies (22 atoms, 36 k-points, bands at 13 k-points, with a search for the band edges over many further k-points): 7.8 min on 16 vCPUs (Intel Xeon).", "Together these used 5.4 vCPU-hours."]}}